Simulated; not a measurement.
{"formula": "Mg3B7O13S", "space_group": "I-4c2", "property": "orbital make-up of the electronic states", "method": {"name": "r²SCAN, with Löwdin's projections of the states", "program": "our DFT code", "known_error": "In our tests on 61 crystals, our DFT code and VASP agreed within 0.05 eV on a centre and 1 point on a share nine times in ten, but another choice of orbitals often changes a share by 10 to 60% of itself, and typically moves a centre by 0.1 eV, or by 0.3 for an early metal's d and 0.7 for a metal's p."}, "notes": ["Our DFT code projects the states on free atoms' orbitals, made orthogonal by Löwdin's method, and our own script averages over energy, so counts and shares are approximate.", "A shell's centre is the mean energy of the middle 80% of its filled states, over all its element's atoms, and its marks are the means around their 10% and 90% points. Its count includes its share of the bonds, so a formally empty shell has one too.", "What a shell has below the lowest energy that is counted, as in the 2s bands of N, O and F, is left out, so its count can be short.", "Energies are from the valence-band top, and states are counted down to −12 eV. A shell may have gaps between its marks, so its centre is a mean and needn't be a level. Weight in a distant band can pull a mark far out, and the centre too.", "The shares of the highest filled and the lowest empty state are means over any states that are degenerate with them. Those within 0.3 eV can differ, since a flatter band nearby can outweigh that state.", "The rest of the states lies in shells that aren't named, such as most elements' outer s, or in no orbital, as between the atoms. Most metals' empty p shells aren't projected on, so their neighbours' counts and shares take in part of that weight.", "The remaining notes are on the crystal's structure and ground state.", "Where the moments lie on non-metals, the gap in r²SCAN can be far narrower than a hybrid functional's.", "r²SCAN can choose the wrong magnetic order, or give one to a crystal that really has none."], "caution": "The crystal's structure or ground state is in some doubt; see the notes after the results.", "structure": {"cell": {"a": 8.525, "c": 12.045}, "sites": [["Mg", "4b", 0, 0, 0], ["Mg", "8e", 0.2205, 0.2205, 0.25], ["B", "4c", 0, 0.5, 0.25], ["B", "8h", 0.249, 0.749, 0], ["B", "16i", 0.0018, 0.339, 0.9197], ["O", "4d", 0, 0.5, 0], ["O", "16i", 0.0798, 0.3818, 0.8187], ["O", "16i", 0.0839, 0.2212, 0.9804], ["O", "16i", 0.1591, 0.2996, 0.4021], ["S", "4a", 0, 0, 0.25]], "relaxed_in": "r²SCAN", "starting_structure": "a calculated one from the Open Quantum Materials Database"}, "values": {"filled_shells": {"B 2p": {"electrons_per_atom": 1.1, "centre_eV": -5.94, "lower_mark_eV": -8.0, "upper_mark_eV": -2.8}, "O 2p": {"electrons_per_atom": 5.0, "centre_eV": -3.7, "lower_mark_eV": -7.8, "upper_mark_eV": -1.0}, "S 3p": {"electrons_per_atom": 4.8, "centre_eV": -0.94, "lower_mark_eV": -2.4, "upper_mark_eV": -0.1}}, "shares_within_0.3_eV_of_the_valence_band_top_percent": {"S 3p": 74, "O 2p": 24, "the rest": 2}, "shares_within_0.3_eV_of_the_conduction_band_bottom_percent": {"S 3p": 88, "O 2p": 9, "the rest": 3}, "shares_of_the_highest_filled_state_percent": {"S 3p": 75, "O 2p": 24, "the rest": 1}, "shares_of_the_lowest_empty_state_percent": {"S 3p": 91, "O 2p": 4, "the rest": 4}, "other_spins_edge_below_the_valence_band_top_eV": 0.24, "other_spins_edge_above_the_conduction_band_bottom_eV": 5.61, "top_and_bottom_have_opposite_spins": false}, "ground_state": {"method": "r²SCAN", "program": "our DFT code", "energy_above_hull_meV_per_atom": 43, "magnetic_order": "ferromagnetic", "kind_of_order_is_decided_in_this_method": false}, "notes_on_the_results": {"notes": ["The remaining notes are on the crystal's structure and ground state.", "The crystal's relaxation began in space group F-43c with 48 atoms in the primitive cell, and didn't keep that symmetry.", "The magnetic order is undecided, since the lowest states are too close to rank with confidence.", "The gap depends on the order: in r²SCAN and on the same k-points, another state, with opposed spins and no net moment, has a gap that is 0.10 eV wider."]}, "run_times": {"this_property": ["Our DFT code, r²SCAN single point with density of states (96 atoms, 3×3×3 k-mesh, 245-point k-mesh for the density of states, spin-polarised): 13 min on 16 vCPUs (AMD EPYC)."]}}